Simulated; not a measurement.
{"series": "H that leaves one passivated site, to end in a nearby bond (at H122, a dangling bond on Si, backed by two Si and one O) in a stack of HfO₂ on Si(001), by the charge", "what_changes": "the charge", "about": "These values are gathered from the members' own records, and the series may have further members that aren't given here. A pair of members is compared in the methods that have both. The methods disagree on it if two put it in opposite orders, each by more than any stated margin, and it's otherwise too close to tell if one is within that margin. Signs are counted likewise. A percentage is null where the mean size is within the margin. Agreement between methods doesn't show that they're right.", "quantities": [{"quantity": "the barrier from the start, in eV", "methods_and_checks": [{"for": ["−1"], "about": "Plane-wave PAW DFT, with waves that fade out about a cutoff of 510 eV and end at 561, the one k-point (¼, ¼, ¼) and 0.01 eV of Gaussian smearing. A learned potential proposed each route, and r²SCAN and HSE06 each relaxed its ends and its elastic band, unless a member's note says otherwise. The other hybrids are single points on HSE06's path, and the other functionals on r²SCAN's. Each member has its own lowest route, so the partner atoms can differ, as well as what the series changes. A route has a start and an end. Each is this route's own local minimum, with the reactants or the products side by side, and their lowest form can lie well under it. Against 10 measured activation energies of H₂'s reaction with dangling bonds and of the H's loss, with zero-point terms, HSE06 was 0.35 eV off on average (16% of their size). That missed our marks, but beat predicting no change between like cases. The others' mean misses were: HISS 0.36 eV (17%), r²SCAN 0.39 eV (18%). At the Si and Ge of a channel, its barriers counted from H₂ in the gas were on average 0.33 eV too low (21%), and its energies to free an H atom 0.48 eV too high (18%). Some of the measured barriers count from H₂ dissolved in the oxide, which could move that first error by 0.1 eV (6%) either way. Those are all in Si, SiGe, SiC or SiO₂, and no other material's, passivant's or step's energy was checked. For HfO₂ on Si(001), the HSE06 barrier for holes from Si into amorphous HfO₂, as a mean over its interfaces, is 0.20 eV (8%) under the median of 6 laboratories' measurements, which span 0.6 eV. For HfO₂ on Si(001), the HSE06 barrier for electrons from the valence edge of Si into amorphous HfO₂, as a mean over its interfaces, is 0.07 eV (2%) under one laboratory's measurement. "}, {"for": ["no added charge"], "about": "Plane-wave PAW DFT, with waves that fade out about a cutoff of 510 eV and end at 561, the one k-point (¼, ¼, ¼) and 0.01 eV of Gaussian smearing. A learned potential proposed each route, and r²SCAN and HSE06 each relaxed its ends and its elastic band, unless a member's note says otherwise. The other hybrids are single points on HSE06's path, and the other functionals on r²SCAN's. Each member has its own lowest route, so the partner atoms can differ, as well as what the series changes. A route has a start and an end. Each is this route's own local minimum, with the reactants or the products side by side, and their lowest form can lie well under it. Against 10 measured activation energies of H₂'s reaction with dangling bonds and of the H's loss, with zero-point terms, HSE06 was 0.35 eV off on average (16% of their size). That missed our marks, but beat predicting no change between like cases. The others' mean misses were: HISS 0.36 eV (17%), r²SCAN 0.39 eV (18%). At the Si and Ge of a channel, its barriers counted from H₂ in the gas were on average 0.33 eV too low (21%), and its energies to free an H atom 0.48 eV too high (18%). Some of the measured barriers count from H₂ dissolved in the oxide, which could move that first error by 0.1 eV (6%) either way. Those are all in Si, SiGe, SiC or SiO₂, and no other material's, passivant's or step's energy was checked."}], "members": [{"member": "−1", "note": "It breaks Si3–Si11 and Si4–H238. It forms Si3–H238 and Si11–H238. The hybrids' values are single points on r²SCAN's path. In HSE06, HISS and r²SCAN throughout the step a carrier stays in the stack's own bands, or on atoms further from the site, so the reacting atoms have another charge than the cell's, and the energies have no correction.", "HSE06": 2.66, "HISS": 2.92, "r²SCAN": 2.58}, {"member": "no added charge", "note": "It breaks Si3–Si11 and Si4–H238. It forms Si3–H238 and Si11–H238.", "HSE06": 2.67, "HISS": 2.93, "r²SCAN": 2.59, "RPBE": 2.43}], "agreement": {"margin": 0.05, "all methods": {"on_each_member's_sign": {"agree": 2, "disagree": 0}, "on_each_pair's_order": {"agree": 0, "disagree": 0, "too_close_to_tell": 1}}, "HISS against HSE06": {"on_each_member's_sign": {"agree": 2, "disagree": 0}, "on_each_pair's_order": {"agree": 0, "disagree": 0, "too_close_to_tell": 1}, "mean_difference": 0.26, "mean_absolute_difference_as_percent_of_the_mean_size": 9.8, "mean_absolute_difference_in_changes_between_members_as_percent_of_their_mean_size": null}, "r²SCAN against HSE06": {"on_each_member's_sign": {"agree": 2, "disagree": 0}, "on_each_pair's_order": {"agree": 0, "disagree": 0, "too_close_to_tell": 1}, "mean_difference": -0.08, "mean_absolute_difference_as_percent_of_the_mean_size": 3.0, "mean_absolute_difference_in_changes_between_members_as_percent_of_their_mean_size": null}}}, {"quantity": "the reverse barrier, in eV", "methods_and_checks": [{"for": ["−1", "+1"], "about": "Plane-wave PAW DFT, with waves that fade out about a cutoff of 510 eV and end at 561, the one k-point (¼, ¼, ¼) and 0.01 eV of Gaussian smearing. A learned potential proposed each route, and r²SCAN and HSE06 each relaxed its ends and its elastic band, unless a member's note says otherwise. The other hybrids are single points on HSE06's path, and the other functionals on r²SCAN's. Each member has its own lowest route, so the partner atoms can differ, as well as what the series changes. A route has a start and an end. Each is this route's own local minimum, with the reactants or the products side by side, and their lowest form can lie well under it. Against 10 measured activation energies of H₂'s reaction with dangling bonds and of the H's loss, with zero-point terms, HSE06 was 0.35 eV off on average (16% of their size). That missed our marks, but beat predicting no change between like cases. The others' mean misses were: HISS 0.36 eV (17%), r²SCAN 0.39 eV (18%). At the Si and Ge of a channel, its barriers counted from H₂ in the gas were on average 0.33 eV too low (21%), and its energies to free an H atom 0.48 eV too high (18%). Some of the measured barriers count from H₂ dissolved in the oxide, which could move that first error by 0.1 eV (6%) either way. Those are all in Si, SiGe, SiC or SiO₂, and no other material's, passivant's or step's energy was checked. For HfO₂ on Si(001), the HSE06 barrier for holes from Si into amorphous HfO₂, as a mean over its interfaces, is 0.20 eV (8%) under the median of 6 laboratories' measurements, which span 0.6 eV. For HfO₂ on Si(001), the HSE06 barrier for electrons from the valence edge of Si into amorphous HfO₂, as a mean over its interfaces, is 0.07 eV (2%) under one laboratory's measurement. "}, {"for": ["no added charge"], "about": "Plane-wave PAW DFT, with waves that fade out about a cutoff of 510 eV and end at 561, the one k-point (¼, ¼, ¼) and 0.01 eV of Gaussian smearing. A learned potential proposed each route, and r²SCAN and HSE06 each relaxed its ends and its elastic band, unless a member's note says otherwise. The other hybrids are single points on HSE06's path, and the other functionals on r²SCAN's. Each member has its own lowest route, so the partner atoms can differ, as well as what the series changes. A route has a start and an end. Each is this route's own local minimum, with the reactants or the products side by side, and their lowest form can lie well under it. Against 10 measured activation energies of H₂'s reaction with dangling bonds and of the H's loss, with zero-point terms, HSE06 was 0.35 eV off on average (16% of their size). That missed our marks, but beat predicting no change between like cases. The others' mean misses were: HISS 0.36 eV (17%), r²SCAN 0.39 eV (18%). At the Si and Ge of a channel, its barriers counted from H₂ in the gas were on average 0.33 eV too low (21%), and its energies to free an H atom 0.48 eV too high (18%). Some of the measured barriers count from H₂ dissolved in the oxide, which could move that first error by 0.1 eV (6%) either way. Those are all in Si, SiGe, SiC or SiO₂, and no other material's, passivant's or step's energy was checked."}], "members": [{"member": "−1", "note": "It breaks Si3–Si11 and Si4–H238. It forms Si3–H238 and Si11–H238. The hybrids' values are single points on r²SCAN's path. In HSE06, HISS and r²SCAN throughout the step a carrier stays in the stack's own bands, or on atoms further from the site, so the reacting atoms have another charge than the cell's, and the energies have no correction.", "HSE06": 0.51, "HISS": 0.61, "r²SCAN": 0.49}, {"member": "no added charge", "note": "It breaks Si3–Si11 and Si4–H238. It forms Si3–H238 and Si11–H238.", "HSE06": 0.51, "HISS": 0.61, "r²SCAN": 0.48, "RPBE": 0.41}, {"member": "+1", "note": "It breaks Si3–Si11, Si4–H238 and O123–Hf211. It forms Si3–H238 and Si11–H238.", "HSE06": 0.58, "HISS": 0.73, "r²SCAN": 0.52}], "agreement": {"margin": 0.05, "all methods": {"on_each_member's_sign": {"agree": 3, "disagree": 0}, "on_each_pair's_order": {"agree": 0, "disagree": 0, "too_close_to_tell": 3}}, "HISS against HSE06": {"on_each_member's_sign": {"agree": 3, "disagree": 0}, "on_each_pair's_order": {"agree": 2, "disagree": 0, "too_close_to_tell": 1}, "mean_difference": 0.117, "mean_absolute_difference_as_percent_of_the_mean_size": 21.9, "mean_absolute_difference_in_changes_between_members_as_percent_of_their_mean_size": null}, "r²SCAN against HSE06": {"on_each_member's_sign": {"agree": 3, "disagree": 0}, "on_each_pair's_order": {"agree": 0, "disagree": 0, "too_close_to_tell": 3}, "mean_difference": -0.0367, "mean_absolute_difference_as_percent_of_the_mean_size": 6.9, "mean_absolute_difference_in_changes_between_members_as_percent_of_their_mean_size": null}}}, {"quantity": "the reaction energy, in eV", "methods_and_checks": [{"for": ["−1"], "about": "Plane-wave PAW DFT, with waves that fade out about a cutoff of 510 eV and end at 561, the one k-point (¼, ¼, ¼) and 0.01 eV of Gaussian smearing. A learned potential proposed each route, and r²SCAN and HSE06 each relaxed its ends and its elastic band, unless a member's note says otherwise. The other hybrids are single points on HSE06's path, and the other functionals on r²SCAN's. Each member has its own lowest route, so the partner atoms can differ, as well as what the series changes. A route has a start and an end. Each is this route's own local minimum, with the reactants or the products side by side, and their lowest form can lie well under it. Against 10 measured activation energies of H₂'s reaction with dangling bonds and of the H's loss, with zero-point terms, HSE06 was 0.35 eV off on average (16% of their size). That missed our marks, but beat predicting no change between like cases. The others' mean misses were: HISS 0.36 eV (17%), r²SCAN 0.39 eV (18%). At the Si and Ge of a channel, its barriers counted from H₂ in the gas were on average 0.33 eV too low (21%), and its energies to free an H atom 0.48 eV too high (18%). Some of the measured barriers count from H₂ dissolved in the oxide, which could move that first error by 0.1 eV (6%) either way. Those are all in Si, SiGe, SiC or SiO₂, and no other material's, passivant's or step's energy was checked. For HfO₂ on Si(001), the HSE06 barrier for holes from Si into amorphous HfO₂, as a mean over its interfaces, is 0.20 eV (8%) under the median of 6 laboratories' measurements, which span 0.6 eV. For HfO₂ on Si(001), the HSE06 barrier for electrons from the valence edge of Si into amorphous HfO₂, as a mean over its interfaces, is 0.07 eV (2%) under one laboratory's measurement. "}, {"for": ["no added charge"], "about": "Plane-wave PAW DFT, with waves that fade out about a cutoff of 510 eV and end at 561, the one k-point (¼, ¼, ¼) and 0.01 eV of Gaussian smearing. A learned potential proposed each route, and r²SCAN and HSE06 each relaxed its ends and its elastic band, unless a member's note says otherwise. The other hybrids are single points on HSE06's path, and the other functionals on r²SCAN's. Each member has its own lowest route, so the partner atoms can differ, as well as what the series changes. A route has a start and an end. Each is this route's own local minimum, with the reactants or the products side by side, and their lowest form can lie well under it. Against 10 measured activation energies of H₂'s reaction with dangling bonds and of the H's loss, with zero-point terms, HSE06 was 0.35 eV off on average (16% of their size). That missed our marks, but beat predicting no change between like cases. The others' mean misses were: HISS 0.36 eV (17%), r²SCAN 0.39 eV (18%). At the Si and Ge of a channel, its barriers counted from H₂ in the gas were on average 0.33 eV too low (21%), and its energies to free an H atom 0.48 eV too high (18%). Some of the measured barriers count from H₂ dissolved in the oxide, which could move that first error by 0.1 eV (6%) either way. Those are all in Si, SiGe, SiC or SiO₂, and no other material's, passivant's or step's energy was checked."}], "members": [{"member": "−1", "note": "It breaks Si3–Si11 and Si4–H238. It forms Si3–H238 and Si11–H238. The hybrids' values are single points on r²SCAN's path. In HSE06, HISS and r²SCAN throughout the step a carrier stays in the stack's own bands, or on atoms further from the site, so the reacting atoms have another charge than the cell's, and the energies have no correction.", "HSE06": 2.14, "HISS": 2.31, "r²SCAN": 2.09}, {"member": "no added charge", "note": "It breaks Si3–Si11 and Si4–H238. It forms Si3–H238 and Si11–H238.", "HSE06": 2.16, "HISS": 2.32, "r²SCAN": 2.1, "RPBE": 2.02}], "agreement": {"margin": 0.05, "all methods": {"on_each_member's_sign": {"agree": 2, "disagree": 0}, "on_each_pair's_order": {"agree": 0, "disagree": 0, "too_close_to_tell": 1}}, "HISS against HSE06": {"on_each_member's_sign": {"agree": 2, "disagree": 0}, "on_each_pair's_order": {"agree": 0, "disagree": 0, "too_close_to_tell": 1}, "mean_difference": 0.165, "mean_absolute_difference_as_percent_of_the_mean_size": 7.7, "mean_absolute_difference_in_changes_between_members_as_percent_of_their_mean_size": null}, "r²SCAN against HSE06": {"on_each_member's_sign": {"agree": 2, "disagree": 0}, "on_each_pair's_order": {"agree": 0, "disagree": 0, "too_close_to_tell": 1}, "mean_difference": -0.055, "mean_absolute_difference_as_percent_of_the_mean_size": 2.6, "mean_absolute_difference_in_changes_between_members_as_percent_of_their_mean_size": null}}}, {"quantity": "the top's height over the separated reactants, with the site neutral, any molecule in the gas and any carrier at the band edge of Si, in eV", "methods_and_checks": [{"for": ["no added charge"], "about": "Plane-wave PAW DFT, with waves that fade out about a cutoff of 510 eV and end at 561, the one k-point (¼, ¼, ¼) and 0.01 eV of Gaussian smearing. A learned potential proposed each route, and r²SCAN and HSE06 each relaxed its ends and its elastic band, unless a member's note says otherwise. The other hybrids are single points on HSE06's path, and the other functionals on r²SCAN's. Each member has its own lowest route, so the partner atoms can differ, as well as what the series changes. A route has a start and an end. Each is this route's own local minimum, with the reactants or the products side by side, and their lowest form can lie well under it. Against 10 measured activation energies of H₂'s reaction with dangling bonds and of the H's loss, with zero-point terms, HSE06 was 0.35 eV off on average (16% of their size). That missed our marks, but beat predicting no change between like cases. The others' mean misses were: HISS 0.36 eV (17%), r²SCAN 0.39 eV (18%). At the Si and Ge of a channel, its barriers counted from H₂ in the gas were on average 0.33 eV too low (21%), and its energies to free an H atom 0.48 eV too high (18%). Some of the measured barriers count from H₂ dissolved in the oxide, which could move that first error by 0.1 eV (6%) either way. Those are all in Si, SiGe, SiC or SiO₂, and no other material's, passivant's or step's energy was checked."}, {"for": ["+1"], "about": "Plane-wave PAW DFT, with waves that fade out about a cutoff of 510 eV and end at 561, the one k-point (¼, ¼, ¼) and 0.01 eV of Gaussian smearing. A learned potential proposed each route, and r²SCAN and HSE06 each relaxed its ends and its elastic band, unless a member's note says otherwise. The other hybrids are single points on HSE06's path, and the other functionals on r²SCAN's. Each member has its own lowest route, so the partner atoms can differ, as well as what the series changes. A route has a start and an end. Each is this route's own local minimum, with the reactants or the products side by side, and their lowest form can lie well under it. Against 10 measured activation energies of H₂'s reaction with dangling bonds and of the H's loss, with zero-point terms, HSE06 was 0.35 eV off on average (16% of their size). That missed our marks, but beat predicting no change between like cases. The others' mean misses were: HISS 0.36 eV (17%), r²SCAN 0.39 eV (18%). At the Si and Ge of a channel, its barriers counted from H₂ in the gas were on average 0.33 eV too low (21%), and its energies to free an H atom 0.48 eV too high (18%). Some of the measured barriers count from H₂ dissolved in the oxide, which could move that first error by 0.1 eV (6%) either way. Those are all in Si, SiGe, SiC or SiO₂, and no other material's, passivant's or step's energy was checked. For HfO₂ on Si(001), the HSE06 barrier for holes from Si into amorphous HfO₂, as a mean over its interfaces, is 0.20 eV (8%) under the median of 6 laboratories' measurements, which span 0.6 eV. For HfO₂ on Si(001), the HSE06 barrier for electrons from the valence edge of Si into amorphous HfO₂, as a mean over its interfaces, is 0.07 eV (2%) under one laboratory's measurement. "}], "members": [{"member": "no added charge", "note": "It breaks Si3–Si11 and Si4–H238. It forms Si3–H238 and Si11–H238.", "HSE06": 2.67, "HISS": 2.93, "r²SCAN": 2.59, "RPBE": 2.43}, {"member": "+1", "note": "It breaks Si3–Si11, Si4–H238 and O123–Hf211. It forms Si3–H238 and Si11–H238.", "HSE06": 2.25, "HISS": 2.24, "r²SCAN": 2.39}], "agreement": {"margin": 0.05, "all methods": {"on_each_member's_sign": {"agree": 2, "disagree": 0}, "on_each_pair's_order": {"agree": 1, "disagree": 0}}, "HISS against HSE06": {"on_each_member's_sign": {"agree": 2, "disagree": 0}, "on_each_pair's_order": {"agree": 1, "disagree": 0}, "mean_difference": 0.125, "mean_absolute_difference_as_percent_of_the_mean_size": 5.5, "mean_absolute_difference_in_changes_between_members_as_percent_of_their_mean_size": 64.3}, "r²SCAN against HSE06": {"on_each_member's_sign": {"agree": 2, "disagree": 0}, "on_each_pair's_order": {"agree": 1, "disagree": 0}, "mean_difference": 0.03, "mean_absolute_difference_as_percent_of_the_mean_size": 4.5, "mean_absolute_difference_in_changes_between_members_as_percent_of_their_mean_size": 52.4}}}]}